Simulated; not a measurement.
{"formula": "HfVO4", "space_group": "P2/c", "property": "orbital make-up of the electronic states", "method": {"name": "r²SCAN+U (U = 1 eV on V), with Löwdin's projections of the states", "program": "our DFT code", "known_error": "In our tests on eleven compounds of Cr to Ni, VASP's U, which acts on other orbitals than our DFT code's, gave the d states 1 to 9 points more of the valence edge, in one made the lowest empty state another band's, and moved the d states' centre up by up to 0.4 eV and the anion's p down by up to 0.6 in the five where those were compared, while another choice of orbitals often changes a share by 10 to 60% of itself."}, "notes": ["Our DFT code projects the states on free atoms' orbitals, made orthogonal by Löwdin's method, and our own script averages over energy, so counts and shares are approximate.", "A shell's centre is the mean energy of the middle 80% of its filled states, over all its element's atoms, and its marks are the means around their 10% and 90% points. Its count includes its share of the bonds, so a formally empty shell has one too.", "What a shell has below the lowest energy that is counted, as in the 2s bands of N, O and F, is left out, so its count can be short.", "Energies are from the valence-band top, and states are counted down to −12 eV. A shell may have gaps between its marks, so its centre is a mean and needn't be a level. Weight in a distant band can pull a mark far out, and the centre too.", "The U lowers the filled states of the shell that it acts on and raises the empty ones, so these figures depend on its size.", "The shares of the highest filled and the lowest empty state are means over any states that are degenerate with them. Those within 0.3 eV can differ, since a flatter band nearby can outweigh that state.", "The rest of the states lies in shells that aren't named, such as most elements' outer s, or in no orbital, as between the atoms. Most metals' empty p shells aren't projected on, so their neighbours' counts and shares take in part of that weight.", "These states are calculated without spin–orbit coupling, which would split Hf 5d.", "The remaining notes are on the crystal's structure and ground state.", "r²SCAN+U can choose the wrong magnetic order, or give one to a crystal that really has none.", "A U can give moments to a compound with one d electron that really has none, as it does the metal SrVO₃, and VO₂, whose ions really pair."], "caution": "The crystal's structure or ground state is in some doubt; see the notes after the results.", "structure": {"cell": {"a": 4.852, "b": 5.116, "c": 5.002, "beta": 96.78}, "sites": [["Hf", "2e", 0, 0.2389, 0.25], ["V", "2f", 0.5, 0.6985, 0.25], ["O", "4g", 0.2365, 0.0789, 0.5948], ["O", "4g", 0.2527, 0.4359, 0.9822]], "relaxed_in": "r²SCAN+U (U = 1 eV on V)", "starting_structure": "a calculated one from the Alexandria database"}, "values": {"filled_shells": {"Hf 5d": {"electrons_per_atom": 1.6, "centre_eV": -4.99, "lower_mark_eV": -6.5, "upper_mark_eV": -2.6}, "V 3d": {"electrons_per_atom": 2.9, "centre_eV": -3.71, "lower_mark_eV": -6.3, "upper_mark_eV": -0.3}, "O 2p": {"electrons_per_atom": 4.9, "centre_eV": -4.05, "lower_mark_eV": -6.2, "upper_mark_eV": -2.1}}, "shares_within_0.3_eV_of_the_valence_band_top_percent": {"V 3d": 68, "O 2p": 26, "Hf 5d": 3, "the rest": 3}, "shares_within_0.3_eV_of_the_conduction_band_bottom_percent": {"V 3d": 78, "O 2p": 16, "Hf 5d": 3, "the rest": 3}, "shares_of_the_highest_filled_state_percent": {"V 3d": 65, "O 2p": 29, "Hf 5d": 3, "the rest": 3}, "shares_of_the_lowest_empty_state_percent": {"V 3d": 82, "O 2p": 10, "Hf 5d": 5, "the rest": 2}}, "ground_state": {"method": "r²SCAN+U", "program": "our DFT code", "energy_above_hull_meV_per_atom": 10, "magnetic_order": "antiferromagnetic"}, "notes_on_the_results": {"notes": ["The remaining notes are on the crystal's structure and ground state.", "The electrons with a U may settle in several states, and this is the lowest that a search found in this cell."]}, "run_times": {"this_property": ["Our DFT code, r²SCAN+U single point with density of states (24 atoms, 75 k-points, 726-point k-mesh for the density of states, spin-polarised): 59 s on 16 vCPUs (AMD EPYC)."]}}